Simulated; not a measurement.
{"material": "amorphous Sc₂Si₂O₇ on Ge", "family": "amorphous insulators on silicon, germanium and other cubic channels", "design": {"channel": "Ge", "host": "Sc", "guest": "Si", "share": 0.5, "nitrogen": 0}, "what": "one periodic stack of amorphous Sc₂Si₂O₇ and Ge(001), with two interfaces", "formula": "Sc24Ge88O100Si24", "method": "A stack is periodic, with two abrupt interfaces on Ge(001), and has no native oxide, interlayer, hydrogen or fixed charge. The insulator has just enough extra anions to take the electrons of the faces' cut bonds. The insulator was melted and quenched between the faces by the learned potential PET-MAD, with every mass set to 25 u, under restraints that keep the channel whole, its back bonds free of anions, the anions apart and the film unpolarised. Then r²SCAN relaxed it for up to about eight steps at one k-point, with the channel's inner planes held, and lined up the two sides by the potentials at their atoms. The insulator's edges are medians over 6 cells of the glass alone, which PET-MAD quenched and r²SCAN relaxed. They are from PBE0 with 1/ε∞ of exact exchange, in one snapshot of PET-MAD's zero-point and 300 K vibrations. The channel's edges are HSE06's at r²SCAN's lattice, with the valence edge raised as spin–orbit coupling raises r²SCAN's. The code is our DFT code, but for the channel's lattice and spin–orbit shift and the glass's ε∞, which are VASP's.", "check_against_measurements": {"summary": "This method failed its check, against internal photoemission from one group on 12 channels and photoemission from seven groups on silicon. Between channels, a change in the insulator's conduction edge over the channel's valence edge was 0.68 eV off (root mean square), where 0.5 was allowed and predicting no change gives 0.70. A change of insulator was 0.69 eV off for electrons, against 0.64, and 0.87 for holes, against 0.92. Without silica, both were about twice as far off as predicting no change. Against internal photoemission, the conduction edges of insulators other than silica lay 0.5 eV too low on silicon, on average, and 0.5 eV too high on germanium. Barriers for holes were 0.7 eV too high on average, and Al₂O₃'s and HfO₂'s on silicon 0.9 to 2.3 eV too high. Nine of the alloy channels weren't compared, SiGe among them. The channel's gap, which the barrier for electrons subtracts, is unchecked, as are the density, the permittivity and the bonds.", "properties": {}}, "caveats": ["The potential feels no long-range field, and it sets where the ions near the interface end up, and so the interface's dipole. Melting eight pairs again in r²SCAN moved their mean barriers by up to 0.7 eV, and the standard errors leave that out.", "A stack has a gap if r²SCAN gives it over 0.3 eV at its one k-point. The others are averaged in, and the mean is unsound if they are the majority.", "By our own rule, a cell is partly crystallised if its cations' strongest Bragg peak is over half a perfect crystal's. Glassy ones have 0.15 to 0.4 of it, and some lie between.", "The hybrid's gaps of these glasses can miss those of real films by about 2 eV either way. Silica's is 9.9 eV against a measured 8.9 (Afanas'ev and Stesmans, 2000)."], "this_stack": {"electron_barrier_ev": 3.261, "hole_barrier_ev": 3.581, "r2scan_gap_at_one_k_point_ev": 0.604}, "mean_of_all_stacks": {"electron_barrier_ev": 3.329, "hole_barrier_ev": 3.513, "percent_with_a_gap": 80.0}, "partly_crystallised": false, "strongest_bragg_peak_of_the_cations": 0.233, "mean_atom_of_the_channel_faces": {"bonds_to_insulator_anions": 2.062, "bonds_to_insulator_cations": 0.0, "bonds_along_the_face": 0.0, "share_with_under_four_bonds": 0.062}, "largest_force_left_ev_angstrom": 0.124, "quench_ps": 13.8, "structure_from_learned_potential": {"lattice_angstrom": [[11.361, 0.0, 0.0], [0.0, 11.361, 0.0], [0.0, 0.0, 32.821]], "sites_fractional": [["Ge", 0.9875, 0.0055, 0.4323], ["Ge", 0.2571, 0.2454, 0.4364], ["Ge", 0.9917, 0.498, 0.4301], ["Ge", 0.281, 0.7831, 0.4315], ["Ge", 0.4823, 0.9967, 0.4455], ["Ge", 0.791, 0.2705, 0.432], ["Ge", 0.5008, 0.5007, 0.433], ["Ge", 0.7782, 0.7901, 0.4393], ["Ge", 0.1313, 0.3725, 0.3908], ["Ge", 0.3924, 0.1337, 0.3929], ["Ge", 0.1339, 0.893, 0.3914], ["Ge", 0.3828, 0.6331, 0.3904], ["Ge", 0.6361, 0.3774, 0.3933], ["Ge", 0.8822, 0.1343, 0.385], ["Ge", 0.6268, 0.891, 0.3971], ["Ge", 0.874, 0.6423, 0.3922], ["Ge", 0.0086, 0.2565, 0.3445], ["Ge", 0.2601, 0.0113, 0.3478], ["Ge", 0.0078, 0.7587, 0.3485], ["Ge", 0.2543, 0.5022, 0.348], ["Ge", 0.5092, 0.257, 0.3477], ["Ge", 0.7498, 0.0032, 0.3477], ["Ge", 0.5112, 0.7591, 0.3487], ["Ge", 0.7543, 0.5076, 0.3484], ["Ge", 0.125, 0.125, 0.3029], ["Ge", 0.375, 0.375, 0.3029], ["Ge", 0.125, 0.625, 0.3029], ["Ge", 0.375, 0.875, 0.3029], ["Ge", 0.625, 0.125, 0.3029], ["Ge", 0.875, 0.375, 0.3029], ["Ge", 0.625, 0.625, 0.3029], ["Ge", 0.875, 0.875, 0.3029], ["Ge", 0.0, 0.0, 0.2596], ["Ge", 0.25, 0.25, 0.2596], ["Ge", 0.0, 0.5, 0.2596], ["Ge", 0.25, 0.75, 0.2596], ["Ge", 0.5, 0.0, 0.2596], ["Ge", 0.75, 0.25, 0.2596], ["Ge", 0.5, 0.5, 0.2596], ["Ge", 0.75, 0.75, 0.2596], ["Ge", 0.125, 0.375, 0.2163], ["Ge", 0.375, 0.125, 0.2163], ["Ge", 0.125, 0.875, 0.2163], ["Ge", 0.375, 0.625, 0.2163], ["Ge", 0.625, 0.375, 0.2163], ["Ge", 0.875, 0.125, 0.2163], ["Ge", 0.625, 0.875, 0.2163], ["Ge", 0.875, 0.625, 0.2163], ["Ge", 0.0, 0.25, 0.1731], ["Ge", 0.25, 0.0, 0.1731], ["Ge", 0.0, 0.75, 0.1731], ["Ge", 0.25, 0.5, 0.1731], ["Ge", 0.5, 0.25, 0.1731], ["Ge", 0.75, 0.0, 0.1731], ["Ge", 0.5, 0.75, 0.1731], ["Ge", 0.75, 0.5, 0.1731], ["Ge", 0.125, 0.125, 0.1298], ["Ge", 0.375, 0.375, 0.1298], ["Ge", 0.125, 0.625, 0.1298], ["Ge", 0.375, 0.875, 0.1298], ["Ge", 0.625, 0.125, 0.1298], ["Ge", 0.875, 0.375, 0.1298], ["Ge", 0.625, 0.625, 0.1298], ["Ge", 0.875, 0.875, 0.1298], ["Ge", 0.9915, 0.006, 0.0876], ["Ge", 0.2491, 0.2524, 0.0849], ["Ge", 0.9982, 0.4955, 0.086], ["Ge", 0.256, 0.7485, 0.0869], ["Ge", 0.4983, 0.9972, 0.0862], ["Ge", 0.7501, 0.2516, 0.085], ["Ge", 0.492, 0.5085, 0.0848], ["Ge", 0.7502, 0.7503, 0.0864], ["Ge", 0.1207, 0.3754, 0.0397], ["Ge", 0.3665, 0.1162, 0.0431], ["Ge", 0.1219, 0.8737, 0.051], ["Ge", 0.3875, 0.6471, 0.0374], ["Ge", 0.6167, 0.3827, 0.0431], ["Ge", 0.8954, 0.147, 0.0409], ["Ge", 0.6272, 0.8748, 0.0432], ["Ge", 0.8706, 0.6184, 0.044], ["Ge", 0.0655, 0.243, 0.9823], ["Ge", 0.2141, 0.0047, 0.0035], ["Ge", 0.0154, 0.737, 0.0088], ["Ge", 0.2283, 0.5395, 0.0014], ["Ge", 0.5118, 0.2287, 0.0042], ["Ge", 0.7455, 0.0226, 0.0067], ["Ge", 0.5295, 0.7638, 0.9856], ["Ge", 0.7198, 0.5286, 0.9988], ["Si", 0.839, 0.91, 0.7297], ["O", 0.9475, 0.3578, 0.6661], ["O", 0.9553, 0.955, 0.9115], ["Si", 0.1423, 0.9796, 0.8144], ["Si", 0.8098, 0.6801, 0.6913], ["Sc", 0.1876, 0.5516, 0.5889], ["O", 0.1162, 0.289, 0.7158], ["Si", 0.8612, 0.8779, 0.9374], ["Sc", 0.1736, 0.5209, 0.8589], ["O", 0.7667, 0.1789, 0.472], ["O", 0.582, 0.8199, 0.7343], ["Sc", 0.5325, 0.7692, 0.6801], ["O", 0.1356, 0.2011, 0.5291], ["O", 0.477, 0.0698, 0.6556], ["Si", 0.7602, 0.8402, 0.5349], ["O", 0.7287, 0.7179, 0.6545], ["Si", 0.5337, 0.1329, 0.5352], ["O", 0.1921, 0.4579, 0.65], ["Sc", 0.7889, 0.2933, 0.9287], ["O", 0.5588, 0.5709, 0.8954], ["Si", 0.0416, 0.7819, 0.7003], ["O", 0.0069, 0.0681, 0.4815], ["Sc", 0.0495, 0.1967, 0.6647], ["Si", 0.26, 0.81, 0.6449], ["O", 0.691, 0.2056, 0.6712], ["Sc", 0.2381, 0.8378, 0.5592], ["Sc", 0.5704, 0.086, 0.9295], ["O", 0.9958, 0.1462, 0.8623], ["O", 0.9256, 0.3319, 0.5198], ["O", 0.8175, 0.7679, 0.9088], ["O", 0.9374, 0.2585, 0.9538], ["Si", 0.0701, 0.6295, 0.7741], ["O", 0.6907, 0.0248, 0.6246], ["O", 0.2522, 0.9323, 0.959], ["O", 0.4183, 0.0576, 0.8977], ["Sc", 0.2993, 0.0934, 0.6408], ["O", 0.5273, 0.8649, 0.6175], ["O", 0.8243, 0.4679, 0.586], ["Sc", 0.1009, 0.3636, 0.5161], ["Si", 0.6272, 0.499, 0.6901], ["O", 0.2173, 0.8735, 0.7978], ["O", 0.2201, 0.0549, 0.8511], ["O", 0.7567, 0.4657, 0.9498], ["O", 0.4246, 0.0789, 0.8156], ["O", 0.1315, 0.8152, 0.666], ["O", 0.8796, 0.2529, 0.5891], ["Sc", 0.7968, 0.3298, 0.6374], ["O", 0.8028, 0.4325, 0.8047], ["O", 0.5692, 0.6597, 0.5834], ["Si", 0.9461, 0.0163, 0.8666], ["O", 0.4826, 0.4872, 0.4839], ["O", 0.4169, 0.19, 0.744], ["O", 0.8246, 0.9656, 0.5318], ["O", 0.7517, 0.7654, 0.4903], ["Si", 0.423, 0.5905, 0.9092], ["O", 0.4495, 0.2463, 0.5303], ["Si", 0.2708, 0.3491, 0.6303], ["Sc", 0.3731, 0.8775, 0.9238], ["O", 0.5221, 0.9025, 0.9558], ["Sc", 0.0642, 0.4446, 0.6967], ["O", 0.883, 0.3939, 0.4434], ["Si", 0.4138, 0.2118, 0.7939], ["Si", 0.154, 0.6198, 0.5039], ["O", 0.231, 0.347, 0.8731], ["O", 0.1223, 0.694, 0.5441], ["O", 0.8109, 0.9879, 0.8531], ["O", 0.1939, 0.0877, 0.6873], ["O", 0.3633, 0.8759, 0.8617], ["O", 0.8067, 0.7427, 0.5669], ["Sc", 0.3797, 0.3961, 0.524], ["O", 0.3877, 0.8741, 0.4548], ["O", 0.9266, 0.8271, 0.9773], ["O", 0.6486, 0.6568, 0.9721], ["O", 0.7588, 0.9696, 0.9536], ["O", 0.6839, 0.4677, 0.646], ["O", 0.7534, 0.9852, 0.7005], ["Si", 0.5883, 0.7862, 0.7819], ["O", 0.2209, 0.7028, 0.4722], ["O", 0.4685, 0.2322, 0.952], ["O", 0.0137, 0.5197, 0.7496], ["O", 0.8156, 0.3428, 0.8731], ["O", 0.3632, 0.802, 0.6769], ["O", 0.2179, 0.1085, 0.4596], ["Sc", 0.7197, 0.6077, 0.9098], ["O", 0.7572, 0.558, 0.7134], ["O", 0.3338, 0.6151, 0.871], ["O", 0.1844, 0.6056, 0.8031], ["O", 0.3126, 0.4113, 0.5875], ["Sc", 0.2167, 0.1693, 0.7413], ["O", 0.2639, 0.347, 0.4769], ["O", 0.0847, 0.6509, 0.8821], ["O", 0.0533, 0.5372, 0.4803], ["O", 0.6411, 0.1374, 0.9874], ["Si", 0.8844, 0.4396, 0.8455], ["O", 0.4609, 0.7427, 0.7967], ["O", 0.9524, 0.6753, 0.6817], ["O", 0.4874, 0.0619, 0.5768], ["O", 0.0245, 0.4106, 0.8408], ["Sc", 0.9527, 0.7252, 0.8618], ["O", 0.2746, 0.2524, 0.7976], ["Sc", 0.3136, 0.7417, 0.8208], ["Si", 0.3616, 0.0182, 0.8539], ["Sc", 0.1311, 0.2413, 0.8383], ["Sc", 0.6726, 0.2686, 0.8362], ["O", 0.2479, 0.7048, 0.6111], ["Sc", 0.325, 0.3173, 0.9232], ["Si", 0.5261, 0.7901, 0.5717], ["O", 0.2316, 0.5148, 0.5258], ["O", 0.185, 0.9691, 0.5249], ["Si", 0.7395, 0.9972, 0.8094], ["O", 0.5832, 0.3838, 0.7135], ["O", 0.6658, 0.1684, 0.5456], ["Si", 0.9172, 0.3765, 0.5667], ["O", 0.6323, 0.9043, 0.8084], ["O", 0.1847, 0.2321, 0.6233], ["O", 0.0521, 0.4324, 0.5726], ["O", 0.5161, 0.0513, 0.4935], ["O", 0.9566, 0.6752, 0.8015], ["Sc", 0.8062, 0.5889, 0.7758], ["O", 0.7038, 0.1327, 0.8046], ["O", 0.0869, 0.0914, 0.9927], ["Si", 0.1406, 0.084, 0.5021], ["O", 0.2624, 0.9302, 0.6158], ["O", 0.3656, 0.4834, 0.9365], ["O", 0.6814, 0.6823, 0.7948], ["O", 0.4233, 0.708, 0.9401], ["O", 0.9075, 0.8753, 0.4405], ["O", 0.9719, 0.9026, 0.7117], ["O", 0.6643, 0.1941, 0.8972], ["O", 0.3754, 0.2862, 0.6568], ["O", 0.106, 0.726, 0.7396], ["O", 0.8085, 0.7678, 0.7309], ["O", 0.027, 0.9233, 0.839], ["O", 0.5106, 0.2927, 0.8161], ["O", 0.1125, 0.0887, 0.7844], ["O", 0.8365, 0.96, 0.7751], ["Si", 0.5496, 0.009, 0.6178], ["Sc", 0.8258, 0.1416, 0.5286], ["Si", 0.7619, 0.0812, 0.6633], ["O", 0.1963, 0.2798, 0.9571], ["Sc", 0.5141, 0.2376, 0.6927], ["O", 0.6201, 0.8641, 0.545], ["O", 0.5322, 0.6009, 0.6887], ["O", 0.8979, 0.1148, 0.6574], ["Sc", 0.7301, 0.6199, 0.5993], ["O", 0.118, 0.6392, 0.9833], ["O", 0.8524, 0.5675, 0.8679], ["O", 0.3996, 0.7985, 0.5507]]}, "structure_after_r2scan": {"lattice_angstrom": [[11.361, 0.0, 0.0], [0.0, 11.361, 0.0], [0.0, 0.0, 32.821]], "sites_fractional": [["Ge", 0.9797, 0.9959, 0.4308], ["Ge", 0.25, 0.2309, 0.4336], ["Ge", 0.9826, 0.4828, 0.4282], ["Ge", 0.2734, 0.7741, 0.4296], ["Ge", 0.4793, 0.9828, 0.4416], ["Ge", 0.7804, 0.2628, 0.4305], ["Ge", 0.4936, 0.4945, 0.4306], ["Ge", 0.7767, 0.7759, 0.4353], ["Ge", 0.1241, 0.3614, 0.3902], ["Ge", 0.3903, 0.1255, 0.3919], ["Ge", 0.1294, 0.889, 0.3914], ["Ge", 0.3759, 0.6294, 0.3881], ["Ge", 0.6305, 0.3712, 0.3917], ["Ge", 0.8771, 0.1293, 0.3849], ["Ge", 0.6255, 0.8814, 0.3959], ["Ge", 0.8762, 0.6327, 0.3902], ["Ge", 0.0023, 0.2499, 0.3433], ["Ge", 0.2561, 0.0066, 0.3471], ["Ge", 0.0062, 0.7561, 0.3475], ["Ge", 0.2482, 0.4952, 0.3473], ["Ge", 0.504, 0.2523, 0.3463], ["Ge", 0.7463, 0.999, 0.3468], ["Ge", 0.5078, 0.7549, 0.3473], ["Ge", 0.7513, 0.5029, 0.3473], ["Ge", 0.125, 0.125, 0.3029], ["Ge", 0.375, 0.375, 0.3029], ["Ge", 0.125, 0.625, 0.3029], ["Ge", 0.375, 0.875, 0.3029], ["Ge", 0.625, 0.125, 0.3029], ["Ge", 0.875, 0.375, 0.3029], ["Ge", 0.625, 0.625, 0.3029], ["Ge", 0.875, 0.875, 0.3029], ["Ge", 0.0, 0.0, 0.2596], ["Ge", 0.25, 0.25, 0.2596], ["Ge", 0.0, 0.5, 0.2596], ["Ge", 0.25, 0.75, 0.2596], ["Ge", 0.5, 0.0, 0.2596], ["Ge", 0.75, 0.25, 0.2596], ["Ge", 0.5, 0.5, 0.2596], ["Ge", 0.75, 0.75, 0.2596], ["Ge", 0.125, 0.375, 0.2163], ["Ge", 0.375, 0.125, 0.2163], ["Ge", 0.125, 0.875, 0.2163], ["Ge", 0.375, 0.625, 0.2163], ["Ge", 0.625, 0.375, 0.2163], ["Ge", 0.875, 0.125, 0.2163], ["Ge", 0.625, 0.875, 0.2163], ["Ge", 0.875, 0.625, 0.2163], ["Ge", 0.0, 0.25, 0.1731], ["Ge", 0.25, 0.0, 0.1731], ["Ge", 0.0, 0.75, 0.1731], ["Ge", 0.25, 0.5, 0.1731], ["Ge", 0.5, 0.25, 0.1731], ["Ge", 0.75, 0.0, 0.1731], ["Ge", 0.5, 0.75, 0.1731], ["Ge", 0.75, 0.5, 0.1731], ["Ge", 0.125, 0.125, 0.1298], ["Ge", 0.375, 0.375, 0.1298], ["Ge", 0.125, 0.625, 0.1298], ["Ge", 0.375, 0.875, 0.1298], ["Ge", 0.625, 0.125, 0.1298], ["Ge", 0.875, 0.375, 0.1298], ["Ge", 0.625, 0.625, 0.1298], ["Ge", 0.875, 0.875, 0.1298], ["Ge", 0.9915, 0.0039, 0.0873], ["Ge", 0.249, 0.2532, 0.0845], ["Ge", 0.0009, 0.4934, 0.0852], ["Ge", 0.2559, 0.747, 0.0869], ["Ge", 0.4984, 0.9969, 0.0861], ["Ge", 0.7493, 0.2509, 0.0851], ["Ge", 0.4915, 0.5084, 0.085], ["Ge", 0.7518, 0.7492, 0.0857], ["Ge", 0.1252, 0.376, 0.0372], ["Ge", 0.3652, 0.1143, 0.0422], ["Ge", 0.12, 0.8693, 0.0501], ["Ge", 0.3861, 0.6452, 0.0367], ["Ge", 0.6156, 0.3814, 0.0427], ["Ge", 0.8928, 0.1459, 0.041], ["Ge", 0.6301, 0.8784, 0.0425], ["Ge", 0.8737, 0.6173, 0.0424], ["Ge", 0.0455, 0.2346, 0.9855], ["Ge", 0.2095, 0.003, 0.0031], ["Ge", 0.0234, 0.7276, 0.0055], ["Ge", 0.2391, 0.5344, 0.996], ["Ge", 0.5109, 0.2275, 0.0031], ["Ge", 0.7457, 0.0244, 0.0046], ["Ge", 0.5276, 0.7655, 0.9878], ["Ge", 0.7185, 0.5255, 0.9984], ["Si", 0.8225, 0.8903, 0.7248], ["O", 0.9363, 0.3339, 0.6611], ["O", 0.9439, 0.9346, 0.9054], ["Si", 0.1309, 0.9646, 0.8099], ["Si", 0.7935, 0.6593, 0.6878], ["Sc", 0.1778, 0.5293, 0.5851], ["O", 0.1038, 0.268, 0.7112], ["Si", 0.8562, 0.8623, 0.9354], ["Sc", 0.1498, 0.5089, 0.8585], ["O", 0.7586, 0.1642, 0.469], ["O", 0.5615, 0.7893, 0.7307], ["Sc", 0.5183, 0.7417, 0.6754], ["O", 0.1392, 0.1811, 0.5272], ["O", 0.4649, 0.0435, 0.6511], ["Si", 0.7488, 0.8134, 0.5302], ["O", 0.7136, 0.6941, 0.6503], ["Si", 0.5305, 0.1146, 0.5317], ["O", 0.1795, 0.4334, 0.646], ["Sc", 0.7705, 0.2792, 0.9296], ["O", 0.5284, 0.5442, 0.9022], ["Si", 0.0252, 0.7606, 0.6974], ["O", 0.9992, 0.055, 0.481], ["Sc", 0.0362, 0.1734, 0.6611], ["Si", 0.2461, 0.7862, 0.6417], ["O", 0.6765, 0.1821, 0.6644], ["Sc", 0.2261, 0.8157, 0.5555], ["Sc", 0.5491, 0.0825, 0.9282], ["O", 0.9786, 0.1286, 0.8566], ["O", 0.9267, 0.3087, 0.5139], ["O", 0.7985, 0.7538, 0.9087], ["O", 0.9204, 0.2511, 0.9542], ["Si", 0.0527, 0.6104, 0.7721], ["O", 0.6781, 0.9964, 0.6196], ["O", 0.2479, 0.9277, 0.9593], ["O", 0.3997, 0.0507, 0.8959], ["Sc", 0.2866, 0.0698, 0.6373], ["O", 0.5128, 0.8395, 0.6121], ["O", 0.8124, 0.4401, 0.5793], ["Sc", 0.1014, 0.3431, 0.513], ["Si", 0.6163, 0.4739, 0.685], ["O", 0.2116, 0.8603, 0.795], ["O", 0.2035, 0.0412, 0.8479], ["O", 0.7437, 0.4576, 0.9492], ["O", 0.4094, 0.0646, 0.8137], ["O", 0.1187, 0.7883, 0.6636], ["O", 0.8769, 0.2287, 0.5831], ["Sc", 0.7872, 0.3038, 0.6309], ["O", 0.7851, 0.4122, 0.8041], ["O", 0.5574, 0.6324, 0.5791], ["Si", 0.9323, 0.9968, 0.8608], ["O", 0.4767, 0.4733, 0.4812], ["O", 0.4031, 0.1731, 0.7414], ["O", 0.8117, 0.9397, 0.527], ["O", 0.7455, 0.7399, 0.4855], ["Si", 0.3954, 0.5842, 0.9136], ["O", 0.4498, 0.2305, 0.5268], ["Si", 0.2581, 0.3244, 0.6264], ["Sc", 0.3632, 0.8693, 0.9233], ["O", 0.5156, 0.8975, 0.9539], ["Sc", 0.0511, 0.4222, 0.6926], ["O", 0.8606, 0.3951, 0.4413], ["Si", 0.4001, 0.1966, 0.7913], ["Si", 0.1485, 0.6016, 0.5006], ["O", 0.2138, 0.3339, 0.8731], ["O", 0.1116, 0.6734, 0.5407], ["O", 0.798, 0.963, 0.8476], ["O", 0.1823, 0.0663, 0.6841], ["O", 0.3486, 0.8646, 0.8611], ["O", 0.7951, 0.7171, 0.5628], ["Sc", 0.3765, 0.379, 0.5214], ["O", 0.3821, 0.8636, 0.4522], ["O", 0.9353, 0.8094, 0.9716], ["O", 0.641, 0.6521, 0.9726], ["O", 0.7626, 0.9582, 0.9543], ["O", 0.6783, 0.4441, 0.6416], ["O", 0.7355, 0.9645, 0.6957], ["Si", 0.5715, 0.7631, 0.7787], ["O", 0.2143, 0.6866, 0.4692], ["O", 0.4548, 0.2328, 0.9519], ["O", 0.005, 0.4986, 0.7466], ["O", 0.7978, 0.328, 0.8737], ["O", 0.3501, 0.7781, 0.6733], ["O", 0.2074, 0.0931, 0.4555], ["Sc", 0.6949, 0.5945, 0.9106], ["O", 0.741, 0.537, 0.7099], ["O", 0.3104, 0.6025, 0.8741], ["O", 0.1654, 0.5928, 0.8027], ["O", 0.3009, 0.3855, 0.5837], ["Sc", 0.2067, 0.1514, 0.7374], ["O", 0.2612, 0.3291, 0.4749], ["O", 0.0573, 0.637, 0.8801], ["O", 0.0492, 0.5176, 0.4776], ["O", 0.6405, 0.1384, 0.983], ["Si", 0.8636, 0.4251, 0.8456], ["O", 0.4466, 0.7225, 0.797], ["O", 0.9364, 0.6541, 0.679], ["O", 0.4791, 0.0399, 0.5719], ["O", 0.0044, 0.3995, 0.841], ["Sc", 0.925, 0.7088, 0.8591], ["O", 0.2609, 0.2376, 0.7955], ["Sc", 0.2984, 0.7277, 0.8207], ["Si", 0.3449, 0.0063, 0.8522], ["Sc", 0.1184, 0.2262, 0.8365], ["Sc", 0.6599, 0.2507, 0.834], ["O", 0.2355, 0.6821, 0.6079], ["Sc", 0.3017, 0.3087, 0.9245], ["Si", 0.5136, 0.7627, 0.567], ["O", 0.2274, 0.4981, 0.5229], ["O", 0.1799, 0.9472, 0.5196], ["Si", 0.7247, 0.9776, 0.8046], ["O", 0.5733, 0.3579, 0.7082], ["O", 0.6625, 0.1469, 0.5438], ["Si", 0.9108, 0.3531, 0.5606], ["O", 0.6185, 0.8838, 0.8029], ["O", 0.1717, 0.208, 0.6198], ["O", 0.0429, 0.4128, 0.5681], ["O", 0.5161, 0.0363, 0.4895], ["O", 0.9356, 0.6502, 0.7991], ["Sc", 0.7884, 0.5649, 0.7723], ["O", 0.6884, 0.1134, 0.8021], ["O", 0.0801, 0.0816, 0.9903], ["Si", 0.1366, 0.0664, 0.4992], ["O", 0.2485, 0.9066, 0.6126], ["O", 0.3203, 0.4876, 0.9444], ["O", 0.6655, 0.66, 0.7919], ["O", 0.4067, 0.7029, 0.9418], ["O", 0.9023, 0.865, 0.4391], ["O", 0.9546, 0.8826, 0.7062], ["O", 0.6479, 0.179, 0.8949], ["O", 0.3626, 0.2609, 0.6529], ["O", 0.0842, 0.7113, 0.7387], ["O", 0.7903, 0.7488, 0.7269], ["O", 0.0145, 0.9068, 0.8328], ["O", 0.4984, 0.2767, 0.8131], ["O", 0.1015, 0.0714, 0.7794], ["O", 0.8214, 0.9442, 0.7696], ["Si", 0.5367, 0.9834, 0.6129], ["Sc", 0.8202, 0.1161, 0.5242], ["Si", 0.7471, 0.0573, 0.6577], ["O", 0.1754, 0.2713, 0.9571], ["Sc", 0.5026, 0.2121, 0.6885], ["O", 0.6078, 0.8341, 0.5395], ["O", 0.5181, 0.5727, 0.6827], ["O", 0.8828, 0.0921, 0.6521], ["Sc", 0.7191, 0.5934, 0.5947], ["O", 0.1271, 0.6348, 0.9789], ["O", 0.8251, 0.553, 0.8669], ["O", 0.3861, 0.7694, 0.5464]]}, "definitions": "The barrier for holes is the channel's valence edge less the insulator's, and that for electrons is the insulator's conduction edge less the channel's. By our own rule, the glass's valence edge passes over one filled level for every 20 anions, which in oxides usually puts it 0.2 to 0.7 eV under the highest, and with nitrogen can put it further. Its conduction edge passes over up to as many empty levels that are spread over fewer than ten atoms.", "run_times": ["r²SCAN and HSE06 on the channel's crystal in our DFT code (8 atoms): 44 s on 16 vCPUs (Intel Xeon).", "melt, quench and vibrations of the glass with PET-MAD, 6 runs (110 atoms): 1,724 to 2,504 s each on 4 vCPUs (AMD EPYC).", "r²SCAN relaxation of the glass in our DFT code, 6 runs (110 atoms): 144 to 370 s each on 16 vCPUs (AMD EPYC, Intel Xeon).", "levels of the glass in our DFT code, once with HSE06 and twice with dielectric-dependent PBE0, 6 runs (110 atoms): 204 to 1,012 s each on 16 vCPUs (AMD EPYC).", "melt and quench of the insulator on the channel with PET-MAD, 10 runs (236 atoms): 1,069 to 1,780 s each on 16 vCPUs (AMD EPYC).", "r²SCAN relaxation of the stack in our DFT code, 10 runs (236 atoms): 254 to 833 s each on 16 vCPUs (AMD EPYC, Intel Xeon)."]}